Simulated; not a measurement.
{"formula": "SrCa2ZnN", "space_group": "P4/mmm", "property": "optical response and colour of a metal", "method": {"name": "r²SCAN+rVV10", "program": "dft", "known_error": "In our tests on 21 metals, its reflectance near 633 nm missed the measured one by 4 percentage points in the median, but by 19 to 28 in copper, TiN and AuAl₂, and in an earlier test by 38 in VN."}, "notes": ["The spectrum is that of independent particles, without local fields or spin–orbit coupling. The free electrons' damping isn't calculated, but taken as 0.1 eV. The transitions between bands are smeared by 0.1 eV, and their lifetimes, which would smooth peaks and dips, are left out.", "A reflectance is a flat surface's at normal incidence, and the colour is that of its mirror reflection in daylight. They and ε are means over polarisations. The film is free-standing and has that mean ε, and the sunlight is AM1.5G. The sphere is far smaller than the wavelength, and a value for a range is a mean over photon energy. The dip is the lowest clear local minimum from 390 to 750 nm, and its place is only rough.", "These are the figures of the magnetic order that is given, and can change much with that order. The plasma energy and colour can be far off if the moments are false."], "caution": "Some of these results are doubtful; see the notes after them.", "structure": {"cell": {"a": 4.875, "c": 5.2}, "sites": [["Sr", "1a", 0, 0, 0], ["Ca", "2e", 0, 0.5, 0.5], ["Zn", "1c", 0.5, 0.5, 0], ["N", "1b", 0, 0, 0.5]], "relaxed_in": "r²SCAN+rVV10", "starting_structure": "a calculated one from the Alexandria database"}, "values": {"unscreened_plasma_energy_of_free_electrons_eV": null, "polarisation_of_plasmon_and_onset": "none, as they are those of the mean ε", "lowest_plasmon_eV": null, "interband_onset_eV": null, "reflectance_percent": {"450 nm": 36, "550 nm": 25, "633 nm": 23, "650 nm": 24}, "permittivity_at_633_nm": {"ε1": 3.4, "ε2": 4.6}, "dip_in_reflectance": {"wavelength_nm": 620, "reflectance_percent": 22}, "interband_ε2": {"0.5 eV": 8.7, "0.75 eV": 30, "1 eV": 29, "1.25 eV": 13, "1.5 eV": 8.2, "2 eV": 4.5, "3 eV": 9.0, "5 eV": 3.2}, "colour_CIELAB": {"L*": 58, "a*": 1, "b*": -14, "C*": 14}, "sunlight_absorbed_by_an_opaque_piece_percent": 61, "daylight_through_a_10_nm_film_percent": 56, "width_of_hyperbolic_range_eV": 0.0, "absorption_of_a_small_sphere_in_water_um2_per_um3": {"400 to 700 nm": 16, "700 to 1350 nm": 12}, "mean_interband_ε2_from_800_to_2500_nm": 20}, "ground_state": {"method": "r²SCAN+rVV10", "program": "dft", "energy_above_hull_meV_per_atom": 85, "magnetic_order": "antiferromagnetic"}, "notes_on_the_results": {"notes": ["In this method it is a semimetal, whose few free carriers depend on how the Fermi level is smeared. Their plasma energy comes out about 0.2 eV (0.1 across c and 0.2 along c), which is too rough to count as a value, and the plasmon gets none either.", "Up to 8 eV, the mean ε₂ of the transitions between bands has local peaks of 36 at 0.9 eV and 9.2 at 2.8 eV. It is already over 1 at 0.3 eV, the lowest energy that is looked at, so no onset is given.", "At 633 nm, depending on the polarisation, it reflects 21% across c and 26% along c, a contrast of 5 points.", "Between 0.5 and 5 eV, a small sphere of it in water absorbs with its most prominent peak at 4.36 eV, where its cross-section for each volume is 99 μm² per μm³ and ε is −2.3 + 2.5i. The sphere's plasmon needs ε₁ near −3.5 and a small ε₂.", "From 5.00 eV to 6.44 eV, ε₁ is negative for one polarisation and positive for another, and that is the widest of several such stretches. But to count as hyperbolic it has to be larger in size than ε₂ in both, and no such range is 0.05 eV wide. Within that stretch it comes nearest at 5.28 eV, where ε is 0.75 + 3.0i across c and −1.1 + 3.5i along c.", "The remaining notes are on the crystal's structure and ground state.", "Only some starts reach its moments, and DFT often gives such a metal moments that the real one lacks, so this one's may not be real.", "The ground state's bands, in r²SCAN+rVV10, touch or overlap only slightly, and that functional can close a real gap."]}, "run_times": {"this_property": ["r²SCAN+rVV10 single point with independent-particle optics (10 atoms, 7×7×7 k-mesh, 146 bands, k·p interpolation between the k-points, spin-polarised): 2.2 min on 16 vCPUs (Intel Xeon)."]}}